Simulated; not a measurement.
{"title": "AlCl₃(g) → AlCl₂* + Cl*, at two bonded surface atoms (bare Si and bare Si) on otherwise H-covered Si(110)", "sort": "dissociative adsorption", "process": "epitaxy on Si from the vapour, or its doping, pretreatment or contamination", "equation": "AlCl₃(g) → AlCl₂* + Cl*", "surface": "H-covered Si(110): unreconstructed. Each dangling bond bears H, except at the reacting site. The site is two bonded surface atoms (Si and Si), which are bare. What it costs to uncover a site isn't counted. In the equation, * marks a group on the surface.", "molecules": ["aluminium trichloride"], "series": [{"series": "dissociative adsorption, as the reaction changes (crystal: Si; face: (110); cover of the other sites: H; at two bonded surface atoms (bare Si and bare Si))", "what_changes": "the reaction", "here": "AlCl₃(g) → AlCl₂* + Cl*"}, {"series": "dissociative adsorption, as the face changes (reaction: AlCl₃(g) → AlCl₂* + Cl*; crystal: Si; cover of the other sites: H)", "what_changes": "the face", "here": "(110), at two bonded surface atoms (bare Si and bare Si)"}, {"series": "dissociative adsorption, as the crystal changes (reaction: AlCl₃(g) → AlCl₂* + Cl*; face: (110); cover of the other sites: H; site: two bonded surface atoms)", "what_changes": "the crystal", "here": "Si, at two bonded surface atoms (bare Si and bare Si)"}], "method": {"slab": "The slab has 5 atomic layers, and was built at the bulk's r²SCAN+rVV10 lattice constants. Its lowest layer is held, as is the underside's ending of H. The top's reconstruction and cover were chosen, and weren't tested against others. For this record DFT relaxed all but the 24 held atoms of the slab's 82 (Si₆₀H₂₂), in a periodic cell of 11.53 by 10.87 Å at 90° (1.25 nm²) that is 25 Å high.", "dft": "Plane-wave PAW DFT in our DFT code, with a cutoff of 510 eV (around which the plane waves fade out), a 2×2 mesh of k-points shifted from Γ by 0.5 and 0.5 of a step, Gaussian smearing of 0.02 eV and a dipole correction. Each gas is one molecule in a box, at the same cutoff. Structures were converged on r²SCAN+rVV10's own forces, to 0.03 eV/Å unless a doubt says otherwise, by our optimiser, in which a learned potential only chooses the next point. Each energy is then a single point with a search for lower electronic states, magnetic ones included. The values in HSE06-D3(BJ), rev-vdW-DF2 and RPBE are such single points on r²SCAN+rVV10's structures, and not those methods' own minima or saddles. RPBE has no dispersion term, so can put a state that dispersion binds, as it does a large adsorbed molecule, far too high.", "search": "Paths were searched with the potential PET-MAD (PET-MAD-S 1.6, learned from r²SCAN without spin), with D3(BJ) added. From 2 choices of reacting atoms it relaxed 96 poses with the bonds half made, tried to climb from 2 of them to saddles, and drove the bonds from 10 other starts, and found 8 paths, repeats included. One of the lowest paths was then tried in DFT. Each saddle has a negative curvature in DFT, and was followed down on both sides. A lower path, or another reaction altogether, may exist. Any barrier between the gas and the path's start wasn't searched for in DFT.", "clusters": "A value “on a cluster” is the slab's in HSE06-D3(BJ), plus the named method's less HSE06-D3(BJ)'s on H12AlCl3Si6, which is cut from each structure around the reacting atoms, with H on its 10 cut bonds. A gas is its own cluster. Those runs are our DFT code's, all-electron and scalar-relativistic, with the functionals in x2c-TZVPPall with added diffuse functions, and with no counterpoise correction. CCSD(T) is on restricted Hartree–Fock orbitals, with a frozen core and frozen natural orbitals, in x2c-TZVPPall, and MP2 adds the step to x2c-QZVPPall with diffuse functions, without extrapolating. Whatever the cluster leaves out, such as most of a molecule's binding by dispersion, stays the hybrid's. As a test of the cut, the change from r²SCAN+rVV10 to HSE06-D3(BJ) in the reaction energy differs by 0.05 eV between cluster and slab, or 2% of that value.", "zero_point_terms": "They are harmonic, from the vibrations of 12 atoms at and around the reacting bonds, with all the others held. Each is for r²SCAN+rVV10's own states, and needn't suit a method whose value is between others.", "warnings": "The optimiser's points go through the program's interface for dynamics, which can warn of a trajectory's energy whenever the search jumps to an unrelated structure. A real change of electronic state at a given structure shows against its single point, and is then listed as a doubt."}, "known_errors": ["This sort of step missed our check against measurements. Against 3 measured activation energies of hydrides' and HCl's sticking on Si(001) and Ge(001), with zero-point terms added and the lowest of our mechanisms for each, r²SCAN+rVV10 was off by 0.33 eV on average (98% of their mean size), and too low in each. On the same structures the error was 0.26 eV (77%) in HSE06-D3(BJ), 0.21 eV (62%) in rev-vdW-DF2, 0.19 eV (57%) in RPBE. An apparent activation energy of sticking is only a rough measure of the saddle's energy from the gas.", "In 94 random steps of this kind, a second search with two to four times the tries found a path more than 0.1 eV lower, or one with no barrier, in 6, where barriers averaged 1.0 eV. Six slower ones hadn't ended, and neither search can find a mechanism that wasn't among its routes.", "On our structures, mostly of non-metals, VASP's single points repeated 133 of r²SCAN+rVV10's barriers to 0.008 eV on average (1% of their mean size), and 159 reaction energies to 0.012 eV (1%). A finer k-mesh moved such values by under 0.01 eV on average (under 1%), and by 0.17 eV at most.", "Energies are electronic ones, extrapolated to no smearing, with no zero-point, thermal or entropy terms and no spin–orbit coupling. They hold for this slab and coverage, and the slab's size wasn't varied for this case."], "doubts": ["Some of these results are doubtful; see the notes after them."], "reacting_bonds": {"site_and_mechanism": "AlCl₂ goes to a surface Si atom and Cl to the other", "bonds_to_form": ["Al83–Si2", "Cl84–Si5"], "bonds_to_break": ["Al83–Cl84"]}, "outcome": "One saddle was found on the path.", "values": [{"quantity": "barrier, for a later part of the step", "definition": "The energy of the saddle less that of the path's start.", "eV": {"r²SCAN+rVV10": 0.05, "CCSD(T) on a cluster": 0.03, "HSE06-D3(BJ)": 0.04, "rev-vdW-DF2": 0.02, "RPBE": 0.02, "ωB97M-V on a cluster": 0.04}, "agreement": "The slab's 3 methods with dispersion span 0.03 eV.", "zero_point_term_to_add_eV": {"r²SCAN+rVV10": -0.01}}, {"quantity": "saddle's energy from the gas, for a later part of the step", "definition": "The energy of the saddle less that of the reactants apart. It's negative where the saddle lies below the gas's level.", "eV": {"r²SCAN+rVV10": -2.09, "CCSD(T) on a cluster": -2.13, "HSE06-D3(BJ)": -2.29, "rev-vdW-DF2": -1.94, "RPBE": -1.18, "ωB97M-V on a cluster": -2.19}, "agreement": "The slab's 3 methods with dispersion agree on the sign, and span 0.35 eV, or 17% of r²SCAN+rVV10's value. RPBE, without dispersion, has the same sign as r²SCAN+rVV10.", "zero_point_term_to_add_eV": {"r²SCAN+rVV10": 0.04}}, {"quantity": "reverse barrier, for a part of the step", "definition": "The energy of the saddle less that of the path's end.", "eV": {"r²SCAN+rVV10": 0.02, "CCSD(T) on a cluster": 0.04, "HSE06-D3(BJ)": 0.03, "rev-vdW-DF2": 0.02, "RPBE": -0.01, "ωB97M-V on a cluster": 0.01}, "agreement": "The slab's 3 methods with dispersion span 0.01 eV.", "zero_point_term_to_add_eV": {"r²SCAN+rVV10": 0.0}}, {"quantity": "reaction energy", "definition": "The energy of the path's end less that of the reactants apart. It's negative where the step releases energy. The product is the minimum in which this path ends, and may not be the lowest.", "eV": {"r²SCAN+rVV10": -2.11, "CCSD(T) on a cluster": -2.17, "HSE06-D3(BJ)": -2.32, "rev-vdW-DF2": -1.96, "RPBE": -1.17, "ωB97M-V on a cluster": -2.2}, "agreement": "The slab's 3 methods with dispersion agree on the sign, and span 0.36 eV, or 17% of r²SCAN+rVV10's value. RPBE, without dispersion, has the same sign as r²SCAN+rVV10.", "zero_point_term_to_add_eV": {"r²SCAN+rVV10": 0.04}}], "rate_constants": {"about": "log₁₀ of rates in s⁻¹ over one saddle at one site, by harmonic transition-state theory. Each takes its method's energies, and r²SCAN+rVV10's quantum vibrations of the atoms that the zero-point terms cover, with those under 50 cm⁻¹ raised to that. The spread is that of the methods with dispersion. It isn't the whole error, since tunnelling, other paths, anharmonic motion and the other atoms' entropy are left out. None is given where a barrier is too low for the theory, or from a molecule that the method binds by under 3kT. They haven't been checked against measurements, and aren't rates of growth or etching.", "tables": [{"of": "From the path's start over the saddle. The molecule can desorb instead, so this doesn't rank gases by how readily they react. That saddle is only a later part's, and an earlier one may lie higher.", "rates": [{"celsius": 1000, "log10_per_second": {"r²SCAN+rVV10": 12.5, "CCSD(T) on a cluster": null, "HSE06-D3(BJ)": 12.5, "rev-vdW-DF2": null, "RPBE": null, "ωB97M-V on a cluster": 12.5}}]}, {"of": "Backwards from the path's end over the saddle. That saddle is only a later part's, and an earlier one may lie higher.", "rates": [{"celsius": 400, "log10_per_second": {"r²SCAN+rVV10": null, "CCSD(T) on a cluster": 12.1, "HSE06-D3(BJ)": null, "rev-vdW-DF2": null, "RPBE": null, "ωB97M-V on a cluster": null}}, {"celsius": 600, "log10_per_second": {"r²SCAN+rVV10": null, "CCSD(T) on a cluster": 12.1, "HSE06-D3(BJ)": null, "rev-vdW-DF2": null, "RPBE": null, "ωB97M-V on a cluster": null}}, {"celsius": 800, "log10_per_second": {"r²SCAN+rVV10": null, "CCSD(T) on a cluster": 12.2, "HSE06-D3(BJ)": null, "rev-vdW-DF2": null, "RPBE": null, "ωB97M-V on a cluster": null}}, {"celsius": 1000, "log10_per_second": {"r²SCAN+rVV10": null, "CCSD(T) on a cluster": 12.2, "HSE06-D3(BJ)": null, "rev-vdW-DF2": null, "RPBE": null, "ωB97M-V on a cluster": null}}]}]}, "states": {"about": "All of these are r²SCAN+rVV10's, unless a key names another method. An atom's number is its place in the cell, and a bonded neighbour is any atom within about 1.3 times the sum of the covalent radii, which at a saddle can be a mere contact. Energies count from the surface before the step, with any arriving gas far away. An imaginary wavenumber is from DFT's curvature along a direction that the optimiser's model gave, so its size is a lower limit. Stiff vibrations are the harmonic ones above 1300 cm⁻¹, of the atoms around the reacting bonds alone. Bader's charges are left out where their basins were doubtful, and on a slab with covalent bonds between like atoms, where their signs can mislead. Löwdin's are on another scale, and are too positive by the electrons that their orbitals miss, as their mean shows. A slab's gap and edges are those of the whole thin slab at its k-points, surface states and underside included, so they aren't the material's own. Those points omit Γ, so they can overstate even the slab's gap, and serve only to compare states. Where a molecule has no bound empty level, its LUMO is a state of its box. The dipole is the whole cell's, and is positive where its positive end is on top.", "in_order": [{"state": "the surface before the step", "is": "a minimum", "stiff_vibrations_per_cm": [2136, 2160], "bonded_neighbours_Å": {"Si2": "Si5 2.28, Si4 2.37, Si14 2.41", "Si5": "Si2 2.28, Si17 2.32, Si3 2.34"}, "loewdin_charges_e": {"Si2": -0.14, "Si5": 0.22, "mean of all atoms": 0.04}, "gap_eV": {"r²SCAN+rVV10": 1.0, "HSE06-D3(BJ)": 1.41}, "band_edges_from_the_vacuum_eV": {"r²SCAN+rVV10": {"highest_filled": -5.14, "lowest_empty": -4.15}, "HSE06-D3(BJ)": {"highest_filled": -5.35, "lowest_empty": -3.94}}, "dipole_e_Å": -0.07}, {"state": "the arriving gas", "is": "a molecule of AlCl₃", "lengths_Å": {"Al83–Cl84": 2.07}, "bonded_neighbours_Å": {"Al83": "Cl85 2.07, Cl86 2.07, Cl84 2.07", "Cl84": "Al83 2.07"}, "loewdin_charges_e": {"Al83": 1.07, "Cl84": -0.28, "mean of all atoms": 0.06}, "homo_lumo_gap_eV": {"r²SCAN+rVV10": 6.51, "HSE06-D3(BJ)": 7.14}}, {"state": "the path's start", "is": "a minimum", "energy_eV": -2.14, "lengths_Å": {"Al83–Si2": 2.45, "Cl84–Si5": 2.21, "Al83–Cl84": 2.52}, "stiff_vibrations_per_cm": [2174, 2182], "bonded_neighbours_Å": {"Si2": "Si5 2.33, Si14 2.34, Si4 2.35, Al83 2.45", "Si5": "Cl84 2.21, Si2 2.33, Si17 2.34, Si3 2.34", "Al83": "Cl86 2.10, Cl85 2.10, Cl84 2.52, Si2 2.45", "Cl84": "Si5 2.21, Al83 2.52"}, "loewdin_charges_e": {"Si2": -0.16, "Si5": 0.33, "Al83": 0.77, "Cl84": -0.15, "mean of all atoms": 0.04}, "gap_eV": {"r²SCAN+rVV10": 2.03, "HSE06-D3(BJ)": 2.47}, "dipole_e_Å": -0.51}, {"state": "the saddle", "is": "a saddle", "energy_eV": -2.09, "lengths_Å": {"Al83–Si2": 2.43, "Cl84–Si5": 2.13, "Al83–Cl84": 3.16}, "angles_deg": {"Cl84–Al83–Si2": 74, "Al83–Cl84–Si5": 79}, "imaginary_wavenumber_per_cm": 40, "stiff_vibrations_per_cm": [2168, 2174], "bonded_neighbours_Å": {"Si2": "Si5 2.33, Si14 2.34, Si4 2.35, Al83 2.43", "Si5": "Cl84 2.13, Si2 2.33, Si3 2.34, Si17 2.35", "Al83": "Cl86 2.09, Cl85 2.09, Si2 2.43", "Cl84": "Si5 2.13"}, "loewdin_charges_e": {"Si2": -0.15, "Si5": 0.36, "Al83": 0.79, "Cl84": -0.22, "mean of all atoms": 0.04}, "gap_eV": {"r²SCAN+rVV10": 2.04, "HSE06-D3(BJ)": 2.48}, "dipole_e_Å": -0.41}, {"state": "the path's end", "is": "a minimum", "energy_eV": -2.11, "lengths_Å": {"Al83–Si2": 2.43, "Cl84–Si5": 2.1, "Al83–Cl84": 3.76}, "stiff_vibrations_per_cm": [2156, 2172], "bonded_neighbours_Å": {"Si2": "Si5 2.34, Si14 2.35, Si4 2.35, Al83 2.43", "Si5": "Cl84 2.10, Si2 2.34, Si3 2.34, Si17 2.35", "Al83": "Cl86 2.09, Cl85 2.09, Si2 2.43", "Cl84": "Si5 2.10"}, "loewdin_charges_e": {"Si2": -0.15, "Si5": 0.37, "Al83": 0.8, "Cl84": -0.24, "mean of all atoms": 0.04}, "gap_eV": {"r²SCAN+rVV10": 2.04, "HSE06-D3(BJ)": 2.48}, "dipole_e_Å": -0.38}]}, "structures": {"about": "Positions in Å of the reacting groups and the atoms that hold them, with the vacuum along +z. The slab is periodic in its plane, so two bonded atoms may be printed a cell apart. The minima and saddles are r²SCAN+rVV10's.", "the path's start": "Si2 3.81 1.29 14.89; Si3 7.71 1.35 14.84; Si4 1.95 2.73 14.84; Si5 5.73 2.59 14.74; Si14 3.83 -0.06 12.98; Si17 5.77 4.14 12.98; Al83 4.28 1.28 17.29; Cl84 5.53 3.40 16.78; Cl85 2.69 1.91 18.53; Cl86 5.73 0.09 18.24", "the saddle": "Si2 3.83 1.32 14.87; Si3 7.71 1.35 14.86; Si4 1.94 2.73 14.85; Si5 5.75 2.64 14.81; Si14 3.84 -0.05 12.97; Si17 5.77 4.12 12.99; Al83 4.02 0.87 17.24; Cl84 5.59 3.57 16.72; Cl85 2.38 1.42 18.43; Cl86 5.61 -0.02 18.26", "the path's end": "Si2 3.83 1.33 14.89; Si3 7.71 1.35 14.87; Si4 1.92 2.71 14.87; Si5 5.76 2.65 14.84; Si14 3.84 -0.03 12.97; Si17 5.77 4.09 12.98; Al83 3.84 0.52 17.18; Cl84 5.71 3.74 16.64; Cl85 2.09 0.68 18.30; Cl86 5.54 -0.04 18.26"}, "notes_on_the_results": {"doubts": ["At the path's start Al83–Cl84 parted already. No saddle was located for that, and one may lie higher."]}, "run_times": ["relaxations with the learned potential PET-MAD and D3(BJ) (82 atoms): 29 s on 8 vCPUs (AMD EPYC).", "search for the step's paths with the learned potential PET-MAD and D3(BJ) (86 atoms): 2,372 s on 16 vCPUs (AMD EPYC).", "r²SCAN+rVV10 relaxation in our DFT code, with the learned potential PET-MAD choosing the steps, 2 runs (82 to 86 atoms): 37 to 51 s each on 16 vCPUs (AMD EPYC).", "r²SCAN+rVV10 single point in our DFT code, with a search for lower electronic states, 5 runs (82 to 86 atoms): 81 to 160 s each on 16 vCPUs (AMD EPYC, Intel Xeon).", "r²SCAN+rVV10 relaxation of a molecule in our DFT code, with the learned potential PET-MAD choosing the steps (4 atoms): 15 s on 8 vCPUs (AMD EPYC).", "r²SCAN+rVV10 single point of a molecule in our DFT code, with a search for lower electronic states (4 atoms): 17 s on 8 vCPUs (AMD EPYC).", "r²SCAN+rVV10 search for saddles and their ends in our DFT code, with the learned potential PET-MAD choosing the steps (86 atoms): 184 s on 16 vCPUs (AMD EPYC).", "rev-vdW-DF2 single point of a molecule in our DFT code, with a search for lower electronic states (4 atoms): 14 s on 8 vCPUs (AMD EPYC).", "RPBE single point of a molecule in our DFT code, with a search for lower electronic states (4 atoms): 5 s on 8 vCPUs (AMD EPYC).", "HSE06-D3(BJ) single point of a molecule in our DFT code, with a search for lower electronic states (4 atoms): 14 s on 8 vCPUs (AMD EPYC).", "rev-vdW-DF2 single point in our DFT code, with a search for lower electronic states (82 atoms): 43 s on 16 vCPUs (AMD EPYC).", "RPBE single point in our DFT code, with a search for lower electronic states (82 atoms): 32 s on 16 vCPUs (AMD EPYC).", "HSE06-D3(BJ) single point in our DFT code, with a search for lower electronic states (82 atoms): 18 s on one H200.", "rev-vdW-DF2 single points on 3 structures in our DFT code, with a search for lower electronic states (86 atoms): 196 s on 16 vCPUs (Intel Xeon).", "RPBE single points on 3 structures in our DFT code, with a search for lower electronic states (86 atoms): 150 s on 16 vCPUs (Intel Xeon).", "HSE06-D3(BJ) single points on 3 structures in our DFT code, with a search for lower electronic states (86 atoms): 47 s on one H200.", "r²SCAN+rVV10 force constants by finite differences in our DFT code, 4 runs (82 to 86 atoms): 259 to 843 s each on 16 vCPUs (AMD EPYC).", "r²SCAN+rVV10 force constants by finite differences in our DFT code (4 atoms): 72 s on 8 vCPUs (AMD EPYC).", "single points of a molecule or a capped cluster in HSE06-D3(BJ), ωB97M-V, r²SCAN+rVV10, in a triple-zeta basis, in our DFT code, 5 runs (4 to 22 atoms): 7 to 48 s each on 8 vCPUs (AMD EPYC).", "CCSD(T) of a molecule or a capped cluster in a triple-zeta basis, with MP2 in a quadruple-zeta one, in our DFT code (18 atoms): 45 s on 16 vCPUs (AMD EPYC).", "CCSD(T) of a molecule or a capped cluster in a triple-zeta basis, with MP2 in a quadruple-zeta one, in our DFT code (4 atoms): 16 s on 8 vCPUs (AMD EPYC).", "CCSD(T) of a molecule or a capped cluster in a triple-zeta basis, with MP2 in a quadruple-zeta one, in our DFT code, 3 runs (22 atoms): 106 to 133 s each on 32 vCPUs (AMD EPYC, Intel Xeon)."]}